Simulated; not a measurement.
{"formula": "CH4N2S", "space_group": "Pnma", "property": "band gap under pressure", "method": {"name": "r²SCAN+rVV10, from cells of slightly less and more volume with the shape and atoms relaxed, at 0 K", "program": "dft", "known_error": "In our tests of r²SCAN on nine mostly stiff crystals without moments, the gap's dE/d ln V was on average 1.0 eV from the measured one and its dE/dP 7 meV per GPa, though a soft crystal's error per GPa can be many times that."}, "notes": ["Its molecules, chains or layers are only weakly bound to one another, so the modulus, and any slope per GPa, is rough.", "The remaining notes are on the crystal's structure and ground state.", "In a crystal of molecules, the gap in r²SCAN+rVV10 was typically 35 to 45% narrower than by G₀W₀ in our tests."], "structure": {"cell": {"a": 7.338, "b": 8.417, "c": 5.365}, "sites": [["C", "4c", 0.0992, 0.25, 0.1677], ["H", "8d", 0.0922, 0.009, 0.2133], ["H", "8d", 0.1817, 0.1171, 0.4632], ["N", "8d", 0.1367, 0.1142, 0.2847], ["S", "4c", 0.5094, 0.25, 0.6267]], "relaxed_in": "r²SCAN+rVV10", "starting_structure": "a measured one from the Crystallography Open Database"}, "values": {"gap_slope_with_pressure_meV_per_GPa": -117, "gap_slope_with_log_volume_eV": 1.42, "least_direct_gap_slope_with_log_volume_eV": 1.17, "hydrostatic_bulk_modulus_GPa": 12.1}, "measured": ["The measured bulk modulus is 7.68 GPa, at 273 K, from ultrasonic elastic constants, on a single crystal (assessed by Büscher et al., Journal of Applied Crystallography, 2021).", "Crystals usually soften as they warm, so a modulus that is measured at room temperature tends to lie below the true one at 0 K.", "Measured: bulk modulus 8 GPa (single crystal, 293 K, from the Brillouin elastic constants of Benoit & Chapelle)."], "ground_state": {"method": "r²SCAN+rVV10", "program": "dft", "energy_above_hull_meV_per_atom": 20, "band_gap_eV": 3.64, "magnetic_order": "none"}, "notes_on_the_results": {"notes": ["With 2% less and more volume (steps of 0.02 in ln V), and the shape and atoms relaxed, the pressure changes by +0.27 and −0.22 GPa, which is a bulk modulus of 12.1 GPa. Each 1% of volume changes a by 0.51%, b by 0.31% and c by 0.18%.", "The r²SCAN+rVV10 gap changes by −28 meV when squeezed and by +29 meV when stretched, so dE/d ln V is 1.42 eV and dE/dP is −116.9 meV per GPa.", "The least direct gap changes by −23 meV when squeezed and by +24 meV when stretched, so its dE/d ln V is 1.17 eV and its dE/dP is −96.7 meV per GPa.", "The remaining notes are on the crystal's structure and ground state.", "Its volume ends 8% smaller than in the measured structure from which it began. The calculation leaves out thermal and zero-point expansion."]}, "run_times": {"this_property": ["r²SCAN+rVV10 relaxation in a fixed cell, 8 runs (32 atoms, 120 k-points): from 12 s (1 step) to 31 s (6 steps) on 16 vCPUs (Intel Xeon), summing to 3.0 min.", "r²SCAN+rVV10 single point with band energies, 3 runs (32 atoms, bands at 47 k-points): from 9 s (36 k-points) to 10 s (45 k-points) on 16 vCPUs (Intel Xeon), summing to 28 s.", "Together these used 55 vCPU-minutes."]}}